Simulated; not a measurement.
{"film": "amorphous In–Ga–Zn oxide (In:Ga:Zn = 3:1:2)", "defect": "one added H", "method": "Plane-wave PAW DFT in VASP 6.6.1, with the potentials In_d, Ga_d_GW, Zn, O and H, at 450 eV, in a periodic amorphous cell of about 72 metal atoms, made self-consistent at the one k-point (¼, ¼, ¼). Each run begins with a rough one in PBEsol, which in a charged cell gives a BRMIX warning, as it starts from neutral atoms. Every run is a single point at a structure that r²SCAN relaxed in our DFT code, in a cell that a learned potential had quenched. A defect's structure is a minimum from a search about one site. It needn't be the lowest there, nor its charge the stable one. The cell has one defect for about 100 O, and a uniform background cancels any charge. Its O are matched to the perfect film's by the least movement, which also names any vacant site, and a distance from the defect is from the nearest of that site and its H. r²SCAN and LAK are meta-GGAs, and HSE06 is a screened hybrid. A shift is a core electron's binding energy, as XPS sees it, less its element's mean in the perfect cell. An initial-state shift has no hole, and is that of the depth of r²SCAN's 1s level, for the metals too. A shift with the hole comes from the cost in total energy of taking an electron from one atom's O 1s, In 3d, Ga 2p or Zn 2p shell and out of the cell, while the valence electrons relax, without spin, and the atoms and the other core electrons are held. That cost less the 1s level's depth is set against its mean over eight O, or two atoms of that metal, drawn at random from the perfect cell, and the difference is added to the initial-state shift. A defect's cell is aligned with the perfect one on the levels of the half of the atoms that lie furthest from the defect. The atoms described are any hydroxyl's O, the nearest metal to any H on metal and, where electrons are trapped, the nearby metal or pair of metals whose spheres gain most s electrons in r²SCAN. Beside an H, those must also match the metals that hold the electrons in our DFT code. If that leaves no O or no metal, the most changed one is added, which is that within 4 Å whose 1s level the defect moves most, up or down. In, Ga and Zn count as bonded to O within 2.65, 2.35 and 2.5 Å, and to H within 2.45, 2.2 and 2.25, and H to O within 1.3.", "film's_making": "The film is modelled by 7 cubic, periodic and stoichiometric cells of 168 atoms, with no surface and no hydrogen of their own. A learned potential cooled each from a melt, at 10 K/ps from 1,900 to 700 K, at no pressure. 1 more of this film's cells was dropped for beginning to crystallise. r²SCAN relaxed the cells to zero pressure, though a cube keeps a shear stress of about 1 GPa, and aged them: it put a vacancy (neutral, and +2) or a proton at each O, or a hydride beside each metal atom, relaxed, undid that and relaxed again, and kept any form that was over 0.04 eV lower with no O–O or metal–metal bond. A wider search can still find lower ones. A sputtered or ALD film isn't made so, and its structure may differ.", "known_errors": "An initial-state shift can have the wrong sign beside a defect: in our first 450 or so defects, r²SCAN's hole added 0.4 to 1.0 eV at a hydroxyl, and took 0.3 to 1.0 eV from a metal with trapped electrons, 0.2 ± 0.1 from a hydride's metal and 0.1 ± 0.2 from an O beside a vacancy. Beside a charged defect that was alone, with no free carriers, the shifts would be roughly 0.2 eV higher for each positive charge and lower for each negative one, which can be 100% of them, and that isn't added. The few drawn atoms leave the zero of the shifts with a hole unsure by about 0.04 eV, or 8% of a shift of 0.5 eV. In five defects' cells, a cutoff of 600 eV or four k-points moved r²SCAN's shifts by at most 0.01 eV, or 2% of their mean size. Between gases, such shifts were within about 5% of those of PySCF with all electrons, though each metal had only two or three gases. No larger cell was tried, and no second code has repeated a film.", "lab_check": "Against hydroxyls' measured O 1s shifts in eight crystalline hydroxides and oxyhydroxides, r²SCAN's were 14% (0.16 eV) off on average, mostly too small, which passes our bar of 25%. LAK's and HSE06's were 12% off. In amorphous InGaZnO₄, ZnGa₂O₄ and ZnAl₂O₄, seven separations of O 1s from a metal's line, less the same in that metal's own oxide, were 92% (0.23 eV) off in r²SCAN, which misses that bar, though the sources themselves scatter by 0.1 to 0.3 eV. The shifts of metal–metal bonds in GaSe and InSe had the right sign and were 33% too small, but are too few for a test. No shift at a vacancy or a hydride was checked.", "series": "XPS shifts: added H atoms in amorphous In–Ga–Zn oxide (In:Ga:Zn = 3:1:2)", "cell": {"name": "cell 4, site 139", "atoms_with_no_defect": "In36 Ga12 Zn24 O96", "side_Å": 12.93, "film's_density_g/cm³": 6.19}, "charge": "+1", "hydrogen_is": "a hydroxyl", "atoms_within_4_Å_of_the_defect_or_described_below,_by_their_numbers_in_this_cell,_xyz_in_Å": "H 168: 0.00 0.00 0.00; O 81: -0.56 0.08 0.81; O 159: 1.16 -0.93 -1.08; Zn 56: 0.61 -0.96 1.93; Ga 46: -0.63 1.80 1.65; O 101: 2.43 -0.66 1.21; Ga 44: 2.71 0.18 -0.64; Zn 62: -2.43 -0.84 -1.19; O 100: -1.62 0.62 -2.24; O 85: 1.77 1.59 -1.57; O 79: 0.62 2.74 0.69; In 9: 0.76 0.42 -2.91; O 139: 0.49 -2.81 1.10; Ga 42: 1.73 -2.51 -0.24; O 102: -1.65 -2.61 -1.27; O 83: -2.28 2.32 1.04; In 14: -2.52 2.09 -1.04; Zn 60: -0.03 -2.67 -2.51; O 125: -3.74 -0.22 0.18; Zn 64: -1.32 -3.49 0.55; Ga 40: 2.47 2.76 0.83; O 111: -2.07 -0.24 3.21; Zn 52: -3.21 -1.14 1.82; O 144: 0.03 1.93 3.36; O 167: 3.69 1.51 0.25", "about_this_form": ["A wider search in r²SCAN has since found a lower form at this site and charge."], "atoms": [{"line": "O 1s of atom 81", "is": "a hydroxyl's O", "neighbours_(and_how_many_O_each_metal_has)": "Ga at 1.91 Å (4 O), Zn at 1.92 Å (4 O); H at 0.988 Å", "from_the_defect_Å": 0.99, "in_the_perfect_film": "Ga at 1.88 Å (4 O), Zn at 1.90 Å (4 O), Zn at 1.95 Å (4 O), Zn at 2.10 Å (4 O)", "moved_from_there_Å": 0.4, "initial-state_shift_in_r²SCAN_eV": 0.89, "of_which_the_change_from_the_perfect_film_eV": 0.49, "shift_with_the_hole_eV": {"r²SCAN": 1.69, "LAK": 1.82, "HSE06": 1.7}}, {"line": "Ga 2p of atom 46", "is": "the most changed metal within 4 Å", "neighbours": "O at 1.83, 1.84, 1.84 and 1.91 Å; nearest metal Zn at 3.03 Å", "from_the_defect_Å": 2.52, "in_the_perfect_film": "O at 1.82, 1.83, 1.84 and 1.88 Å; nearest metal Zn at 3.01 Å", "moved_from_there_Å": 0.12, "initial-state_shift_in_r²SCAN_eV": 0.12, "of_which_the_change_from_the_perfect_film_eV": 0.27, "shift_with_the_hole_eV": {"r²SCAN": 0.24, "LAK": 0.22, "HSE06": 0.27}}], "other_atoms_within_4_Å": {"columns": "the atom (and its neighbours), its distance from the defect in Å, its initial-state shift in r²SCAN, and the change in that from the perfect film, in eV", "rows": ["O 159 (InGa2, was InGa2Zn) 1.84 -0.32 -0.16", "Zn 56 (4 O) 2.24 0.23 0.08", "O 101 (Ga2Zn) 2.79 -0.11 -0.03", "Ga 44 (5 O) 2.79 -0.30 0.03", "Zn 62 (4 O) 2.83 0.14 0.21", "O 100 (In3Zn, was In2Zn) 2.83 0.55 0.83", "O 85 (In2Ga) 2.85 -0.47 0.14", "O 79 (Ga2Zn) 2.89 -0.12 0.02", "In 9 (6 O) 3.03 -0.17 0.22", "O 139 (InGaZn2) 3.06 0.15 -0.05", "Ga 42 (4 O) 3.06 -0.02 -0.07", "O 102 (InZn3) 3.33 0.32 0.15", "O 83 (InGaZn) 3.42 0.20 0.49", "In 14 (4 O, was 5 O) 3.44 0.58 0.16", "Zn 60 (4 O) 3.67 -0.14 -0.16", "O 125 (InZn3, was In2Zn2) 3.75 0.58 0.33", "Zn 64 (4 O) 3.77 -0.24 -0.04", "Ga 40 (4 O) 3.80 -0.31 0.07", "O 111 (GaZn2) 3.82 -0.18 -0.14", "Zn 52 (4 O) 3.86 0.16 -0.14", "O 144 (InGa2) 3.87 0.26 -0.05", "O 167 (Ga2Zn) 4.00 -0.19 0.05"]}, "initial-state_shifts_in_r²SCAN_of_the_cell's_95_O_other_than_a_hydroxyl's": {"mean_change_from_the_perfect_film_of_the_12_within_4_Å_eV": 0.13, "greatest_eV": {"here": 0.96, "at_the_same_sites_in_the_perfect_film": 1.11}, "number_over_+0.8_eV": {"here": 1, "at_the_same_sites_in_the_perfect_film": 3}}, "rough_addition_to_the_shifts_beside_the_defect_if_it_were_alone,_with_no_background_or_free_carriers,_as_a_point_charge_in_the_film's_calculated_static_permittivity_eV": 0.19, "mean_seconds_for_one_hole_on_16_vCPUs,_with_the_last_two_starting_from_r²SCAN's_orbitals": {"the start in PBEsol": 237, "r²SCAN": 392, "LAK": 614, "HSE06": 2632}, "run_times": ["r²SCAN ground state, with core levels and field gradients, in VASP, 2 runs (168 to 169 atoms): 590 to 1,009 s each on 16 vCPUs (AMD EPYC, Intel Xeon).", "single points with a core hole in r²SCAN, then LAK, then HSE06, in VASP, 2 runs (169 atoms): 2,821 to 4,934 s each on 16 vCPUs (AMD EPYC).", "LAK ground state, with core levels and field gradients, in VASP (169 atoms): 610 s on 16 vCPUs (Intel Xeon).", "HSE06 ground state, with core levels and field gradients, in VASP (169 atoms): 3,577 s on 16 vCPUs (AMD EPYC)."]}